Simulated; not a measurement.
{"formula": "Ni2Pd3Pt3", "space_group": "Pmmm", "property": "magnetocrystalline anisotropy and orbital moments", "method": {"name": "r²SCAN with spin–orbit coupling, in the projected form, by second variation, summed by tetrahedra, without the spins' canting", "program": "dft", "known_error": "On 20 ferromagnetic metals in our tests, given their measured structures and orders, it had the measured easy direction for 16 and the anisotropy constant within a factor of two for 10, but another order can reverse its sign. r²SCAN has no unique form for spins that can tilt. On 60 random magnets with small cells, in the DFT code but with smearing, older PAW data and coarser k-meshes, the spin–orbit part in its multicollinear form, which we trust less, differed from the projected form's by a median of 21%, and had the other sign for 6."}, "notes": ["These values belong to the calculated collinear order, which may well not be the real one, and another order would have others.", "The anisotropy field is 2K/M, the magnetic hardness is √(K/μ₀M²), and the bound on the energy product is for a coercivity as large as that field.", "With so heavy an element, second variation can be a third off a self-consistent result.", "The anisotropy is for 0 K, and includes the dipolar energy. We haven't tested the orbital moments against measurements.", "An element's sites are numbered as they come in the structure.", "The remaining notes are on the crystal's structure and ground state.", "r²SCAN can give a metal moments that are too large, or that the real one lacks, and can choose the wrong order."], "caution": "The crystal's structure or ground state is in some doubt; see the notes after the results.", "values": {"anisotropy_constant_MJ_per_m3": 1.54, "anisotropy_energy_meV_per_magnetic_atom": 0.55, "easy_axis": "c", "hard_axis": "a", "direction_is_clear_of_the_k_point_error": true, "anisotropy_field_T": 9.8, "magnetic_hardness_parameter": 3.51, "bound_on_the_energy_product_kJ_per_m3": 31, "spin_magnetisation_T": 0.4, "orbital_moments_μB": {"spins along c": {"Ni": 0.06, "Pd1": 0.004, "Pd2": 0.01, "Pt1": 0.119, "Pt2": 0.069, "Pt3": 0.08}, "spins along b": {"Ni": 0.032, "Pd1": 0.024, "Pd2": 0.002, "Pt1": 0.119, "Pt2": 0.088, "Pt3": 0.13}}}, "structure": {"cell": {"a": 3.851, "b": 3.848, "c": 7.666}, "sites": [["Ni", "2q", 0, 0, 0.2509], ["Pd", "1e", 0, 0.5, 0], ["Pd", "2t", 0.5, 0.5, 0.2492], ["Pt", "1b", 0.5, 0, 0], ["Pt", "1d", 0.5, 0, 0.5], ["Pt", "1g", 0, 0.5, 0.5]], "relaxed_in": "r²SCAN", "starting_structure": "a calculated one from the Alexandria database"}, "ground_state": {"method": "r²SCAN", "program": "dft", "energy_above_hull_meV_per_atom": 53, "magnetic_order": "ferromagnetic", "kind_of_order_is_decided_in_this_method": false}, "notes_on_the_results": {"notes": ["Spin–orbit coupling is added to the collinear state by second variation. In r²SCAN the spin moments within atomic spheres are Ni 1.12, Pd1 0.30, Pd2 0.29, Pt1 0.36, Pt2 0.29, Pt3 0.33 μB. The magnetic atoms are taken to be those of Ni.", "The easiest direction is c. Spins along b cost 0.55 meV per magnetic atom more, and along a, the hardest, 1.14. The barrier between the first two is K = 1.54 MJ/m³, to within about 0.13 from the k-points and how they are summed.", "In meV per magnetic atom, the energy along b less that along c is made of +0.51 from spin–orbit coupling in second variation with smearing, +0.03 from removing the smearing and +0.00 from the dipolar fields between the atoms (without a sample's shape). Half the change in each element's spin–orbit energy is Ni +0.41, Pd −0.28, Pt +0.29. That splits what two elements cause together equally between them, and would add up to the first part if second order were exact.", "Orbital moments are means over a site's atoms, projected on orthogonalised (Löwdin) atomic orbitals, in second variation, and positive where parallel to the atom's spin.", "The dipolar part is summed over the spin density of the run without spin–orbit coupling. It leaves out each atom's field on itself, taking an atom to be all the points that lie nearest to it.", "In its projected form, r²SCAN sees the spin density only along the direction that is being tested, so a tilt of the spins away from that direction has no exchange field. Symmetry lets the spins cant when they lie along some of these directions. The projected form leaves out the energy of that canting, which can exceed the whole anisotropy, and reverse its sign.", "The finest k-mesh has 6,615 points. The directions' energies are summed on it by tetrahedra, which have no smearing but converge more slowly with the k-mesh. The density, the spin and orbital moments and the elements' shares have a Gaussian smearing of 0.1 eV. The PAW data and the cutoff, of 627 eV, are the defaults of the DFT code.", "The remaining notes are on the crystal's structure and ground state.", "The magnetic order is undecided, since the lowest states are too close to rank with confidence.", "A distortion to a lower symmetry shifts atoms by up to 0.04 Å, which is averaged out in the structure that is given."]}, "run_times": {"this_property": ["r²SCAN single point (16 atoms, 245 k-points, spin-polarised): 40 s on 16 vCPUs (Intel Xeon).", "NumPy and SciPy, dipolar sum over the spin density: 3 s on 16 vCPUs (Intel Xeon).", "r²SCAN single point with force-theorem magnetic anisotropy, continued from the converged state, 2 runs (16 atoms, 245 k-points, spin-polarised): 7.1 min (1,960-point k-mesh for the non-self-consistent bands) and 17 min (6,615-point k-mesh for the non-self-consistent bands) on 16 vCPUs (Intel Xeon).", "Together these used 6.5 vCPU-hours."]}}